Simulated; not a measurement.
{"series": "Responses to fields and strains: ZnO with 4 Be on cation sites, in a cell of 48 formula units, as a film", "what_changes": "the strain", "about": "These values are gathered from the members' own records, and the series may have further members that aren't given here. A pair of members is compared in the methods that have both. The methods disagree on it if two put it in opposite orders, each by more than any stated margin, and it's otherwise too close to tell if one is within that margin. Signs are counted likewise. A percentage is null where the mean size is within the margin. Agreement between methods doesn't show that they're right.", "quantities": [{"quantity": "the wurtzite phase's static permittivity along c", "methods_and_checks": ["DFT, for one domain at 0 K, from structures that the learned potential PET-MAD proposed. Each functional has its own relaxations. Against measurements, the static permittivity of stress-free cells in r²SCAN+rVV10 had errors of +12 to +18% (2 values) in ZnO and its alloys."], "members": [{"member": "-3%", "r²SCAN+rVV10": 8.87, "r²SCAN": 9.01, "PBEsol": 9.92, "LDA": 9.26}, {"member": "-2%", "r²SCAN+rVV10": 9.03, "r²SCAN": 9.18, "PBEsol": 10.1, "LDA": 9.42}, {"member": "-1%", "r²SCAN+rVV10": 9.22, "r²SCAN": 9.37, "PBEsol": 10.3, "LDA": 9.61}, {"member": "0%", "r²SCAN+rVV10": 9.44, "r²SCAN": 9.58, "PBEsol": 10.52, "LDA": 9.81}, {"member": "1%", "r²SCAN+rVV10": 9.69, "r²SCAN": 9.82, "PBEsol": 10.76, "LDA": 10.05}, {"member": "2%", "r²SCAN+rVV10": 9.98, "r²SCAN": 10.09, "PBEsol": 11.03, "LDA": 10.32}, {"member": "3%", "r²SCAN+rVV10": 10.33, "r²SCAN": 10.41, "PBEsol": 11.35, "LDA": 10.64}], "agreement": {"margin": 0.05, "all methods": {"on_each_member's_sign": {"agree": 7, "disagree": 0}, "on_each_pair's_order": {"agree": 21, "disagree": 0}}, "r²SCAN against r²SCAN+rVV10": {"on_each_member's_sign": {"agree": 7, "disagree": 0}, "on_each_pair's_order": {"agree": 21, "disagree": 0}, "mean_difference": 0.129, "mean_absolute_difference_as_percent_of_the_mean_size": 1.4, "mean_absolute_difference_in_changes_between_members_as_percent_of_their_mean_size": 4.4}, "PBEsol against r²SCAN+rVV10": {"on_each_member's_sign": {"agree": 7, "disagree": 0}, "on_each_pair's_order": {"agree": 21, "disagree": 0}, "mean_difference": 1.06, "mean_absolute_difference_as_percent_of_the_mean_size": 11.1, "mean_absolute_difference_in_changes_between_members_as_percent_of_their_mean_size": 3.9}, "LDA against r²SCAN+rVV10": {"on_each_member's_sign": {"agree": 7, "disagree": 0}, "on_each_pair's_order": {"agree": 21, "disagree": 0}, "mean_difference": 0.364, "mean_absolute_difference_as_percent_of_the_mean_size": 3.8, "mean_absolute_difference_in_changes_between_members_as_percent_of_their_mean_size": 5.5}}}, {"quantity": "the wurtzite phase's e33, in C/m²", "methods_and_checks": ["DFT, for one domain at 0 K, from structures that the learned potential PET-MAD proposed. Each functional has its own relaxations. Against measurements, the constants e of stress-free cells in r²SCAN+rVV10 had errors of +9 to +43% (3 values) in ZnO and its alloys."], "members": [{"member": "-3%", "r²SCAN+rVV10": 0.94, "r²SCAN": 0.88, "PBEsol": 0.88, "LDA": 0.96}, {"member": "-2%", "r²SCAN+rVV10": 1.04, "r²SCAN": 0.98, "PBEsol": 0.98, "LDA": 1.05}, {"member": "-1%", "r²SCAN+rVV10": 1.16, "r²SCAN": 1.09, "PBEsol": 1.08, "LDA": 1.16}, {"member": "0%", "r²SCAN+rVV10": 1.28, "r²SCAN": 1.22, "PBEsol": 1.2, "LDA": 1.27}, {"member": "1%", "r²SCAN+rVV10": 1.43, "r²SCAN": 1.36, "PBEsol": 1.34, "LDA": 1.41}, {"member": "2%", "r²SCAN+rVV10": 1.6, "r²SCAN": 1.53, "PBEsol": 1.5, "LDA": 1.57}, {"member": "3%", "r²SCAN+rVV10": 1.81, "r²SCAN": 1.73, "PBEsol": 1.69, "LDA": 1.76}], "agreement": {"margin": 0.015, "all methods": {"on_each_member's_sign": {"agree": 7, "disagree": 0}, "on_each_pair's_order": {"agree": 21, "disagree": 0}}, "r²SCAN against r²SCAN+rVV10": {"on_each_member's_sign": {"agree": 7, "disagree": 0}, "on_each_pair's_order": {"agree": 21, "disagree": 0}, "mean_difference": -0.0671, "mean_absolute_difference_as_percent_of_the_mean_size": 5.1, "mean_absolute_difference_in_changes_between_members_as_percent_of_their_mean_size": 2.3}, "PBEsol against r²SCAN+rVV10": {"on_each_member's_sign": {"agree": 7, "disagree": 0}, "on_each_pair's_order": {"agree": 21, "disagree": 0}, "mean_difference": -0.0843, "mean_absolute_difference_as_percent_of_the_mean_size": 6.4, "mean_absolute_difference_in_changes_between_members_as_percent_of_their_mean_size": 6.8}, "LDA against r²SCAN+rVV10": {"on_each_member's_sign": {"agree": 7, "disagree": 0}, "on_each_pair's_order": {"agree": 21, "disagree": 0}, "mean_difference": -0.0114, "mean_absolute_difference_as_percent_of_the_mean_size": 1.5, "mean_absolute_difference_in_changes_between_members_as_percent_of_their_mean_size": 7.8}}}, {"quantity": "the wurtzite phase's d33 with its plane clamped, in pm/V", "methods_and_checks": ["DFT, for one domain at 0 K, from structures that the learned potential PET-MAD proposed. Each functional has its own relaxations. Against measurements, the constants d of stress-free cells in r²SCAN+rVV10 had errors of +71 to +122% (2 values) in ZnO and its alloys."], "members": [{"member": "-3%", "r²SCAN+rVV10": 3.16, "r²SCAN": 2.99, "PBEsol": 3.09, "LDA": 3.06}, {"member": "-2%", "r²SCAN+rVV10": 3.78, "r²SCAN": 3.6, "PBEsol": 3.68, "LDA": 3.61}, {"member": "-1%", "r²SCAN+rVV10": 4.54, "r²SCAN": 4.34, "PBEsol": 4.4, "LDA": 4.28}, {"member": "0%", "r²SCAN+rVV10": 5.48, "r²SCAN": 5.25, "PBEsol": 5.29, "LDA": 5.09}, {"member": "1%", "r²SCAN+rVV10": 6.66, "r²SCAN": 6.4, "PBEsol": 6.4, "LDA": 6.13}, {"member": "2%", "r²SCAN+rVV10": 8.23, "r²SCAN": 7.88, "PBEsol": 7.84, "LDA": 7.47}, {"member": "3%", "r²SCAN+rVV10": 10.4, "r²SCAN": 9.91, "PBEsol": 9.8, "LDA": 9.3}], "agreement": {"margin": 0.05, "all methods": {"on_each_member's_sign": {"agree": 7, "disagree": 0}, "on_each_pair's_order": {"agree": 21, "disagree": 0}}, "r²SCAN against r²SCAN+rVV10": {"on_each_member's_sign": {"agree": 7, "disagree": 0}, "on_each_pair's_order": {"agree": 21, "disagree": 0}, "mean_difference": -0.269, "mean_absolute_difference_as_percent_of_the_mean_size": 4.4, "mean_absolute_difference_in_changes_between_members_as_percent_of_their_mean_size": 4.2}, "PBEsol against r²SCAN+rVV10": {"on_each_member's_sign": {"agree": 7, "disagree": 0}, "on_each_pair's_order": {"agree": 21, "disagree": 0}, "mean_difference": -0.25, "mean_absolute_difference_as_percent_of_the_mean_size": 4.1, "mean_absolute_difference_in_changes_between_members_as_percent_of_their_mean_size": 7.0}, "LDA against r²SCAN+rVV10": {"on_each_member's_sign": {"agree": 7, "disagree": 0}, "on_each_pair's_order": {"agree": 21, "disagree": 0}, "mean_difference": -0.473, "mean_absolute_difference_as_percent_of_the_mean_size": 7.8, "mean_absolute_difference_in_changes_between_members_as_percent_of_their_mean_size": 13.6}}}, {"quantity": "the wurtzite phase's thickness coupling kt², in %", "methods_and_checks": ["DFT, for one domain at 0 K, from structures that the learned potential PET-MAD proposed. Each functional has its own relaxations. This quantity wasn't checked against measurements in ZnO."], "members": [{"member": "-3%", "r²SCAN+rVV10": 3.6, "r²SCAN": 3.2, "PBEsol": 3.0, "LDA": 3.5}, {"member": "-2%", "r²SCAN+rVV10": 4.7, "r²SCAN": 4.2, "PBEsol": 3.9, "LDA": 4.4}, {"member": "-1%", "r²SCAN+rVV10": 6.0, "r²SCAN": 5.4, "PBEsol": 5.0, "LDA": 5.5}, {"member": "0%", "r²SCAN+rVV10": 7.8, "r²SCAN": 7.0, "PBEsol": 6.4, "LDA": 6.9}, {"member": "1%", "r²SCAN+rVV10": 10.0, "r²SCAN": 9.1, "PBEsol": 8.3, "LDA": 8.8}, {"member": "2%", "r²SCAN+rVV10": 13.0, "r²SCAN": 11.9, "PBEsol": 10.7, "LDA": 11.3}, {"member": "3%", "r²SCAN+rVV10": 17.0, "r²SCAN": 15.7, "PBEsol": 14.1, "LDA": 14.8}], "agreement": {"margin": 0.15, "all methods": {"on_each_member's_sign": {"agree": 7, "disagree": 0}, "on_each_pair's_order": {"agree": 21, "disagree": 0}}, "r²SCAN against r²SCAN+rVV10": {"on_each_member's_sign": {"agree": 7, "disagree": 0}, "on_each_pair's_order": {"agree": 21, "disagree": 0}, "mean_difference": -0.8, "mean_absolute_difference_as_percent_of_the_mean_size": 9.0, "mean_absolute_difference_in_changes_between_members_as_percent_of_their_mean_size": 6.9}, "PBEsol against r²SCAN+rVV10": {"on_each_member's_sign": {"agree": 7, "disagree": 0}, "on_each_pair's_order": {"agree": 21, "disagree": 0}, "mean_difference": -1.53, "mean_absolute_difference_as_percent_of_the_mean_size": 17.2, "mean_absolute_difference_in_changes_between_members_as_percent_of_their_mean_size": 17.4}, "LDA against r²SCAN+rVV10": {"on_each_member's_sign": {"agree": 7, "disagree": 0}, "on_each_pair's_order": {"agree": 21, "disagree": 0}, "mean_difference": -0.986, "mean_absolute_difference_as_percent_of_the_mean_size": 11.1, "mean_absolute_difference_in_changes_between_members_as_percent_of_their_mean_size": 16.1}}}, {"quantity": "the wurtzite phase's C33, in GPa", "methods_and_checks": ["DFT, for one domain at 0 K, from structures that the learned potential PET-MAD proposed. Each functional has its own relaxations. Against measurements, the stiffness of stress-free cells in r²SCAN+rVV10 had errors of −19 to +14% (5 values) in ZnO and its alloys."], "members": [{"member": "-3%", "r²SCAN+rVV10": 297.0, "r²SCAN": 293.0, "PBEsol": 286.0, "LDA": 314.0}, {"member": "-2%", "r²SCAN+rVV10": 276.0, "r²SCAN": 272.0, "PBEsol": 265.0, "LDA": 292.0}, {"member": "-1%", "r²SCAN+rVV10": 255.0, "r²SCAN": 252.0, "PBEsol": 246.0, "LDA": 270.0}, {"member": "0%", "r²SCAN+rVV10": 235.0, "r²SCAN": 232.0, "PBEsol": 227.0, "LDA": 250.0}, {"member": "1%", "r²SCAN+rVV10": 215.0, "r²SCAN": 213.0, "PBEsol": 209.0, "LDA": 230.0}, {"member": "2%", "r²SCAN+rVV10": 195.0, "r²SCAN": 194.0, "PBEsol": 191.0, "LDA": 210.0}, {"member": "3%", "r²SCAN+rVV10": 174.0, "r²SCAN": 174.0, "PBEsol": 172.0, "LDA": 189.0}], "agreement": {"margin": 1.5, "all methods": {"on_each_member's_sign": {"agree": 7, "disagree": 0}, "on_each_pair's_order": {"agree": 21, "disagree": 0}}, "r²SCAN against r²SCAN+rVV10": {"on_each_member's_sign": {"agree": 7, "disagree": 0}, "on_each_pair's_order": {"agree": 21, "disagree": 0}, "mean_difference": -2.43, "mean_absolute_difference_as_percent_of_the_mean_size": 1.0, "mean_absolute_difference_in_changes_between_members_as_percent_of_their_mean_size": 3.3}, "PBEsol against r²SCAN+rVV10": {"on_each_member's_sign": {"agree": 7, "disagree": 0}, "on_each_pair's_order": {"agree": 21, "disagree": 0}, "mean_difference": -7.29, "mean_absolute_difference_as_percent_of_the_mean_size": 3.1, "mean_absolute_difference_in_changes_between_members_as_percent_of_their_mean_size": 7.7}, "LDA against r²SCAN+rVV10": {"on_each_member's_sign": {"agree": 7, "disagree": 0}, "on_each_pair's_order": {"agree": 21, "disagree": 0}, "mean_difference": 15.4, "mean_absolute_difference_as_percent_of_the_mean_size": 6.6, "mean_absolute_difference_in_changes_between_members_as_percent_of_their_mean_size": 1.4}}}]}